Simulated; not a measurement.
{"formula": "Tl2PbCeS4", "space_group": "P2/m", "property": "electric field gradients and quadrupole couplings", "method": {"name": "r²SCAN+rVV10", "program": "dft", "known_error": "In our tests on 74 crystals, 83 quadrupole couplings of various elements lay typically 10% from the measured ones, and within 25% four times in five, though small ones can be far off."}, "notes": ["The gradients are for atoms at rest. Vzz is the tensor's principal value of largest size. A coupling is the size of eQVzz/h, for the isotope's tabulated quadrupole moment Q (Stone, IAEA, INDC(NDS)-0833, 2021). A site's number counts its element's sites in the structure's order.", "Spin–orbit coupling is left out, which can move the gradients at and beside Tl, Pb and Ce. In our tests it moved some heavy elements' by next to nothing, and Bi's in Bi₂Se₃ by over half.", "We haven't compared a gradient at Tl1, Tl2 and Pb with measurement, so the known error doesn't cover it.", "The remaining notes are on the crystal's structure and ground state.", "r²SCAN leaves the 4f electron of trivalent Ce at the Fermi level, which can make an insulator a metal. A partly filled 4f shell has several states in r²SCAN, and a calculation can end in one that is up to 0.1 eV per atom above the lowest.", "The ground state's two gaps alone don't show whether spin–orbit coupling has inverted the bands.", "Without spin–orbit coupling, the gap in r²SCAN+rVV10 of a compound of Pb, Bi or Po can be far wider than the real one, as it is in PbTe and Bi₂Te₃.", "With spin–orbit coupling a gap in r²SCAN+rVV10 is usually too narrow, unless the bands are inverted, so it needn't be nearer the real one than the gap without."], "caution": "Some of these results are doubtful; see the notes after them.", "structure": {"cell": {"a": 7.221, "b": 4.153, "c": 7.664, "beta": 107.93}, "sites": [["Tl", "1a", 0, 0, 0], ["Tl", "1e", 0.5, 0.5, 0], ["Pb", "1f", 0, 0.5, 0.5], ["Ce", "1g", 0.5, 0, 0.5], ["S", "2m", 0.2622, 0, 0.7103], ["S", "2n", 0.2823, 0.5, 0.2946]], "relaxed_in": "r²SCAN+rVV10", "starting_structure": "a calculated one from the Alexandria database"}, "values": {"sites": {"Tl1": {"Vzz_1e21_V_per_m2": -4.85, "asymmetry": 0.42}, "Tl2": {"Vzz_1e21_V_per_m2": -7.04, "asymmetry": 0.46}, "Pb": {"Vzz_1e21_V_per_m2": 5.2, "asymmetry": 0.11}, "Ce": {"Vzz_1e21_V_per_m2": null}, "S1": {"Vzz_1e21_V_per_m2": -2.69, "asymmetry": 0.33, "Vzz_axis": "towards a neighbouring Ce", "isotope": "33S", "quadrupole_coupling_size_MHz": 4.52, "highest_NQR_line_MHz": 2.3}, "S2": {"Vzz_1e21_V_per_m2": 1.95, "asymmetry": 0.94, "Vzz_axis": "towards a neighbouring Pb", "isotope": "33S", "quadrupole_coupling_size_MHz": 3.27, "highest_NQR_line_MHz": 1.86}}}, "ground_state": {"method": "r²SCAN+rVV10", "program": "dft", "energy_above_hull_meV_per_atom": 20, "magnetic_order": "none"}, "notes_on_the_results": {"notes": ["In 10²¹ V/m², Vzz comes out as +9.26 (asymmetry 0.74) at Ce. That isn't given as a value, since the f shell may be partly filled, and this calculation can't be relied on for which of its orbitals are filled.", "By Löwdin's projections, S1's p orbital along the axis of Vzz holds 1.55 electrons, and the two across it 1.52 each on average; S2's p orbital along the axis of Vzz holds 1.51 electrons, and the two across it 1.54 each on average. These counts move charge from anions to cations, so they compare only between sites with like neighbours, and to about 0.03 electron. In our tests an imbalance of under 0.2 electron followed the gradient poorly.", "Where the asymmetry is near 1, Vzz's sign and axis say little.", "The remaining notes are on the crystal's structure and ground state.", "Its Ce comes out tetravalent, with no moment, which is doubtful in a compound without N, O, F or Cl: in our tests Ce was trivalent in all 30 such compounds that had a gap and a measured structure, though most of their formulas ask for that. So the real crystal, if it exists, may have moments on Ce, and then a narrower gap or none, whatever the method's usual error."]}, "run_times": {"this_property": ["r²SCAN+rVV10 single point with electric field gradients (8 atoms, 168 k-points): 57 s on 4 vCPUs (Intel Xeon).", "r²SCAN+rVV10 single point (8 atoms, 168 k-points): 53 s on 4 vCPUs (Intel Xeon).", "Together these used 7.3 vCPU-minutes."]}}